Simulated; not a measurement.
{"formula": "BaPt2BiSb", "space_group": "P2_1/m", "property": "Bader charges", "method": {"name": "r²SCAN+rVV10, with Bader's analysis of the density", "program": "our DFT code", "known_error": "In our tests on over 100 crystals, our DFT code's and VASP's mean charges of an element differed by 0.01 e in the median, and by about 0.3 e at most, in perchlorates, where our DFT code's match a calculation with all the electrons."}, "notes": ["Sites are numbered by element in the order of the structure's list, and are given only where an element's atoms differ by 0.05 e or more.", "A Bader charge is not an oxidation state: in a salt it's usually smaller, and in an alloy it also counts how the atoms share the space.", "Our own script averages the atoms' charges, and gives any maximum of the density on a bond between two like atoms of a non-metal or metalloid to those atoms.", "Electrons between the atoms, as in an electride, count as an atom's unless the density has a maximum there.", "The values leave out spin–orbit coupling."], "values": {"mean_charges_e": {"Ba": 1.31, "Pt": -0.97, "Bi": 0.32, "Sb": 0.32}, "charges_of_unlike_sites_e": {"Pt1": -1.09, "Pt2": -0.86}, "mean_basin_volumes_Å3": {"Ba": 25.7, "Pt": 25.4, "Bi": 25.6, "Sb": 23.2}}, "structure": {"cell": {"a": 4.955, "b": 4.802, "c": 10.543, "beta": 92.17}, "sites": [["Ba", "2e", 0.2363, 0.25, 0.2487], ["Pt", "2e", 0.2568, 0.25, 0.6088], ["Pt", "2e", 0.8218, 0.25, 0.0025], ["Bi", "2e", 0.3039, 0.25, 0.8781], ["Sb", "2e", 0.7494, 0.25, 0.5034]], "relaxed_in": "r²SCAN+rVV10", "starting_structure": "a calculated one from the Open Quantum Materials Database"}, "ground_state": {"method": "r²SCAN+rVV10", "program": "our DFT code", "energy_above_hull_meV_per_atom": 21, "magnetic_order": "none"}, "notes_on_the_results": {"notes": ["The remaining notes are on the crystal's structure and ground state.", "The crystal lies 21 meV per atom above another structure of this formula, one from OQMD in space group P2_1/m too but with its atoms arranged differently."]}, "run_times": {"this_property": ["Our DFT code, r²SCAN+rVV10 single point with Bader charges (10 atoms, 360 k-points): 14 s on 16 vCPUs (AMD EPYC)."]}}